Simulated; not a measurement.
{"formula": "TaFeOsGa", "space_group": "F-43m", "property": "effective masses", "method": {"name": "r²SCAN without spin–orbit coupling or phonons, as the bare bands' conductivity masses, averaged over each edge's carriers at 300 K", "program": "The DFT code and BoltzTraP2 26.3.1", "known_error": "We have no test on the edges of a gap that may lie between d levels, whose masses depend strongly on the functional."}, "notes": ["The distance to the next band is the least at one k-point, among the states within 0.1 eV of the edge.", "Spin–orbit coupling on its heavy atoms can change the masses markedly.", "The remaining notes are on the crystal's structure and ground state.", "r²SCAN puts the magnetic metals Cr, Fe and Co too low in energy beside many of their compounds, so one that has been made can seem unstable, most of all where that element is among its competing phases.", "In an intermetallic compound, boride, carbide or silicide of a transition metal, the gap in r²SCAN can be too wide as well as too narrow."], "caution": "Some of these results are doubtful; see the notes after them.", "structure": {"cell": {"a": 6.062}, "sites": [["Ta", "4a", 0, 0, 0], ["Fe", "4c", 0.25, 0.25, 0.25], ["Os", "4d", 0.75, 0.75, 0.75], ["Ga", "4b", 0.5, 0.5, 0.5]], "relaxed_in": "r²SCAN", "starting_structure": "a calculated one from the Open Quantum Materials Database"}, "values": {"electron_mass_mₑ": 1.6, "electron_density_of_states_mass_mₑ": 6.4, "effective_density_of_conduction_states_at_300_K_per_cm3": 4e+20, "conduction_bottom_at": "X", "distance_to_the_next_conduction_band_eV": 0.0, "hole_mass_mₑ": 0.37, "hole_density_of_states_mass_mₑ": 0.74, "effective_density_of_valence_states_at_300_K_per_cm3": 1.6e+19, "valence_top_at": "Γ", "distance_to_the_next_valence_band_eV": 0.0}, "ground_state": {"method": "r²SCAN", "program": "dft", "energy_above_hull_meV_per_atom": 43, "magnetic_order": "none"}, "notes_on_the_results": {"notes": ["Three bands meet at the valence top, to within 5 meV.", "The gap of these bands, 0.42 eV, is well under HSE06's with spin–orbit coupling, 1.10, but HSE06 can overstate the gaps of such compounds, so either may be the nearer."]}, "run_times": {"this_property": ["r²SCAN single point with band energies, 6 runs (4 atoms, 7×7×7 k-mesh): from 10 s (bands at 45 k-points) to 22 s (bands at 320 k-points) on 4 vCPUs (Intel Xeon), summing to 85 s.", "BoltzTraP2, band interpolation and Boltzmann transport (4 atoms, 6 bands, 713 irreducible k-points): 53 s on 4 vCPUs (AMD EPYC).", "Together these used 9.2 vCPU-minutes."]}}